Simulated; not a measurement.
{"formula": "La5Zn4In", "space_group": "P4/mmm", "property": "electric field gradients and quadrupole couplings", "method": {"name": "r²SCAN", "program": "dft", "known_error": "In our tests on 74 crystals, none a known magnet or with a U, 83 quadrupole couplings lay typically 10% from the measured ones, but small ones can be far off, and in four salts with nearly degenerate d orbitals Fe's Mössbauer splittings were mostly 1.6 to 3 times too large."}, "notes": ["The gradients are for atoms at rest. Vzz is the tensor's principal value of largest size. A coupling is the size of eQVzz/h, for the isotope's tabulated quadrupole moment Q (Stone, IAEA, INDC(NDS)-0833, 2021). A site's number counts its element's sites in the structure's order.", "Spin–orbit coupling is left out, which can move the gradients at and beside In. In our tests it moved some heavy elements' by next to nothing, and Bi's in Bi₂Se₃ by over half.", "The gradients are those of the magnetic state, whose order, uneven filling of the orbitals or slight distortion can give a site a gradient or an asymmetry that the structure's symmetry forbids. Where it makes a site's atoms differ, the largest is given. An NQR line leaves out the hyperfine field of that order, which would split it."], "caution": "Some of these results are doubtful; see the notes after them.", "values": {"sites": {"La1": {"Vzz_1e21_V_per_m2": null}, "La2": {"Vzz_1e21_V_per_m2": 1.23, "asymmetry": 0.0, "isotope": "139La", "quadrupole_coupling_size_MHz": 6.12, "highest_NQR_line_MHz": 1.31}, "La3": {"Vzz_1e21_V_per_m2": -2.97, "asymmetry": 0.0, "isotope": "139La", "quadrupole_coupling_size_MHz": 14.8, "highest_NQR_line_MHz": 3.17}, "Zn1": {"Vzz_1e21_V_per_m2": -0.22, "asymmetry": 0.0, "isotope": "67Zn", "quadrupole_coupling_size_MHz": 0.651, "highest_NQR_line_MHz": 0.195}, "Zn2": {"Vzz_1e21_V_per_m2": 0.81, "asymmetry": 0.0, "isotope": "67Zn", "quadrupole_coupling_size_MHz": 2.38, "highest_NQR_line_MHz": 0.713}, "In": {"Vzz_1e21_V_per_m2": -8.01, "asymmetry": 0.0, "Vzz_axis": "along c", "isotope": "115In", "quadrupole_coupling_size_MHz": 149, "highest_NQR_line_MHz": 24.9}}}, "structure": {"cell": {"a": 3.766, "c": 19.271}, "sites": [["La", "1a", 0, 0, 0], ["La", "2g", 0, 0, 0.1945], ["La", "2g", 0, 0, 0.3872], ["Zn", "2h", 0.5, 0.5, 0.0976], ["Zn", "2h", 0.5, 0.5, 0.2901], ["In", "1d", 0.5, 0.5, 0.5]], "relaxed_in": "r²SCAN", "starting_structure": "a calculated one from the Alexandria database"}, "ground_state": {"method": "r²SCAN", "program": "dft", "energy_above_hull_meV_per_atom": 12, "magnetic_order": "ferromagnetic", "kind_of_order_is_decided_in_this_method": false}, "notes_on_the_results": {"notes": ["In 10²¹ V/m², Vzz comes out as −0.14 (asymmetry 0.00) at La1. That isn't given as a value, since it changes much with the k-points.", "By Löwdin's projections, In's p orbital along the axis of Vzz holds 0.83 electrons, and the two across it 0.68 each on average. These counts move charge from anions to cations, so they compare only between sites with like neighbours, and to about 0.03 electron. In our tests an imbalance of under 0.2 electron followed the gradient poorly.", "At La2, La3, Zn1 and Zn2, a coarser mesh of k-points may change the gradient by up to a quarter, or by 0.04 × 10²¹ V/m² where it is small.", "The remaining notes are on the crystal's structure and ground state.", "The magnetic order is undecided, since the lowest states are too close to rank with confidence. DFT often gives a metal weak moments that the real one lacks, so this one's may not be real."]}, "run_times": {"this_property": ["r²SCAN single point with electric field gradients, 2 runs (10 atoms, spin-polarised): 40 s (676 k-points) and 82 s (1,452 k-points) on 16 vCPUs (AMD EPYC).", "r²SCAN single point (10 atoms, 507 k-points, spin-polarised): 40 s on 16 vCPUs (AMD EPYC).", "Together these used 43 vCPU-minutes."]}}